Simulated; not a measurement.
{"material": "amorphous SiO₂/largely crystalline HfO₂ with an oxide layer of 50% Ba and 50% Yb", "family": "dipole layers between amorphous silica and largely crystalline hafnia", "design": {"dopant": "Ba", "codopant": "Yb", "share": 50}, "added_cations_1e14_per_cm2": {"Ba": 3.63, "Yb": 3.63}, "method": "Learned potentials made this structure. NEP89 quenched the two films, and PET-MAD relaxed them, and then, with every mass set to 25 u, melted the middle of the stack at 5000 K, held it at 3200 K for 4.5 ps, cooled it to 1400 K in 9 ps and then to 100 K, and relaxed it. r²SCAN in VASP at 420 eV (PAW, Γ point, dipole correction) then relaxed it for up to 12 steps, towards 0.12 eV/Å. Atoms tagged 0 stayed where the potentials put them, and those tagged 2 moved as one body. A threshold shift is the vacuum step of a blank, which is the same stack with a layer of HfO₂, less this stack's. The learned potential is poor for open 4f shells, so it melted Lu in place of Yb, and only the DFT relaxation tells the two apart. There Yb is trivalent, with its 4f electrons held in the core, so their levels are left out of the gap. Our DFT code has no PAW file of Eu, Gd or Yb with 4f in the core, so VASP calculated these cells. The undoped ones are our DFT code's.", "check_against_measurements": "This method missed its check: for six elements, differences between mean shifts were 0.32 V off, where 0.25 was allowed and predicting no change gives 0.44. That supports a large change's direction, and not its size. The other quantities are unchecked. No measured shift was compared for Ba. No measured shift was compared for Yb.", "limits": "There is no silicon channel, gate metal or fixed charge, and the layer was put at the interface by hand. The potentials have no explicit long-range electrostatics. PET-MAD's energies favour large dipoles more than r²SCAN's do, so it probably exaggerates differences between layers. The slab's free faces can set its gap. The melt's height is fixed by an assumed volume for each oxide, which the added thickness mostly repeats.", "note": "This is one small glass. Its step scatters from glass to glass by 0.6 to 1.2 V, depending on the layer, so only the mean of many is a prediction. A state's shares are of its weight inside VASP's PAW spheres, and another division would give other shares.", "zero_of_the_shifts": "The blank only adds HfO₂ to HfO₂, which should shift nothing, yet its vacuum step lies 0.26 ± 0.05 V from that of the stack with no layer, for an unknown cause. So the zero of these shifts is unsure by about that much, and those from the blank were mostly more negative than the measured ones.", "threshold_shift_of_all_cells_V": {"mean": -0.922, "standard_error": 0.08, "cells": 127, "mean_from_the_stack_with_no_layer": -0.654}, "r2SCAN": {"vacuum_step_hafnia_less_silica_eV": 0.133, "slab_gap_eV": 3.725, "highest_filled_state_shares": {"O": 0.92, "Si": 0.0, "Hf": 0.06, "Yb": 0.01, "Ba": 0.01}, "lowest_empty_state_shares": {"O": 0.35, "Si": 0.16, "Hf": 0.01, "Yb": 0.47, "Ba": 0.01}, "threshold_shift_V": -1.556, "largest_force_left_eV_per_angstrom": 0.277, "dopants": {"Ba": {"effective_coordination_number": 4.31, "oxygen_bond_angstrom": 2.616, "share_of_its_oxygens_on_Si": 0.69, "share_of_its_oxygens_on_Hf": 0.31}, "Yb": {"effective_coordination_number": 4.91, "oxygen_bond_angstrom": 2.162, "share_of_its_oxygens_on_Si": 0.6, "share_of_its_oxygens_on_Hf": 0.45}}, "Si_O_Si_bridges": 40, "oxygens_on_one_Si": 16, "O_O_bonds": 0}, "structure_from_the_learned_potentials": {"cell_angstrom": [10.5, 10.5, 29.0], "elements": "O O Si O O O O O O Si Si O Si Si Si O O O Si O O O Si O O O Si Si O O Si O O O Si O Si O O Si O O O O O Si O Si O Si Si O O Si Si Si O O O O O Si O O O O Si Si O O O O Hf Hf O Hf O O Hf O Hf O O Hf Hf O Hf O Hf O O O O O O Hf O O O O O Hf O Hf O O Hf Hf O O Hf O O O O O O O O O Hf O O O O Hf O O Hf Hf Hf O O Hf O Hf Hf O O O O O Hf O O O Yb O O Yb Yb O O O Ba O Yb O Ba Ba Ba O", "tags": "100001000111110101000100000111101001000111011101100111001001000100101010111212121111222121222211111122111121212122212122121122121111222222221122111111111111111111", "positions_angstrom": [[5.394, 4.36, 10.049], [2.27, 1.735, 8.206], [4.449, 5.534, 6.008], [8.019, 7.15, 5.016], [8.524, 3.012, 6.24], [1.168, 6.706, 10.911], [5.318, 6.712, 5.268], [0.569, 9.319, 8.456], [6.514, 10.289, 7.506], [2.988, 0.814, 9.369], [8.472, 0.629, 14.023], [5.689, 9.096, 9.487], [10.496, 9.31, 15.294], [5.619, 0.115, 10.318], [6.81, 8.898, 8.324], [6.38, 2.65, 11.906], [5.598, 1.404, 5.643], [8.348, 9.011, 8.963], [6.651, 0.181, 5.908], [6.735, 7.722, 7.214], [9.37, 0.597, 7.66], [4.952, 6.409, 18.344], [8.494, 4.187, 7.353], [1.124, 5.967, 8.131], [9.398, 8.479, 6.707], [2.342, 7.92, 6.985], [1.857, 1.486, 6.618], [9.667, 4.036, 9.933], [3.492, 10.363, 14.254], [8.518, 0.992, 12.385], [7.708, 1.883, 11.318], [7.057, 4.287, 8.053], [6.669, 6.807, 10.192], [2.818, 5.676, 5.914], [5.484, 4.293, 8.398], [4.632, 4.667, 12.693], [4.62, 2.615, 6.141], [8.17, 0.663, 5.471], [8.886, 5.684, 6.937], [2.012, 7.175, 12.269], [2.232, 0.62, 10.758], [8.535, 7.207, 12.164], [1.88, 10.378, 6.386], [2.059, 6.2, 13.582], [0.759, 4.263, 10.177], [1.573, 5.622, 9.713], [4.791, 5.529, 7.604], [5.778, 4.171, 11.681], [5.135, 10.159, 11.739], [1.972, 9.331, 7.62], [1.638, 6.504, 6.665], [8.865, 2.886, 10.766], [8.279, 2.018, 14.792], [7.838, 6.227, 11.141], [9.27, 1.555, 6.336], [6.573, 7.714, 5.594], [3.657, 9.756, 16.757], [0.367, 1.914, 6.059], [4.869, 4.063, 5.409], [7.102, 0.816, 10.232], [4.868, 2.918, 7.742], [9.285, 6.987, 6.054], [3.149, 9.836, 8.612], [8.932, 5.446, 10.176], [9.59, 3.572, 8.381], [6.321, 9.27, 5.121], [3.234, 9.191, 15.338], [9.541, 9.507, 7.963], [4.567, 1.135, 9.618], [3.066, 2.214, 5.821], [3.152, 5.632, 9.705], [0.346, 6.641, 5.663], [4.892, 2.412, 19.857], [8.404, 2.585, 19.951], [1.347, 1.451, 18.354], [3.144, 0.75, 22.447], [6.602, 3.601, 20.094], [8.393, 9.842, 21.968], [4.849, 7.5, 20.002], [6.642, 7.437, 23.981], [10.168, 0.223, 18.467], [6.566, 9.833, 16.945], [10.116, 1.214, 20.358], [6.881, 10.399, 18.717], [10.143, 5.998, 22.458], [3.139, 4.624, 23.932], [8.397, 3.333, 23.554], [5.01, 3.836, 18.08], [4.895, 8.585, 23.552], [6.424, 8.713, 19.782], [1.395, 7.114, 22.166], [4.892, 1.869, 22.161], [4.894, 7.116, 22.163], [3.141, 9.874, 23.915], [8.184, 6.518, 18.293], [8.26, 7.644, 19.918], [1.367, 4.2, 18.374], [1.636, 6.719, 18.001], [8.753, 9.312, 19.022], [10.167, 6.663, 20.129], [10.142, 7.436, 23.981], [3.144, 5.997, 22.458], [3.359, 8.728, 19.745], [1.409, 2.72, 19.902], [3.11, 6.229, 20.267], [8.364, 1.327, 18.378], [6.643, 6.0, 22.455], [1.561, 7.622, 19.773], [10.147, 2.184, 23.975], [5.018, 1.012, 18.453], [8.394, 8.588, 23.553], [8.3, 3.986, 18.217], [8.398, 4.592, 21.975], [1.398, 1.868, 22.156], [1.389, 9.84, 21.968], [6.692, 1.148, 20.413], [6.646, 9.88, 23.924], [3.248, 3.624, 19.818], [4.899, 9.841, 21.969], [10.148, 4.626, 23.932], [3.245, 5.04, 18.256], [3.144, 2.18, 23.981], [6.651, 6.242, 20.37], [6.005, 5.584, 15.141], [4.889, 4.59, 21.976], [4.893, 3.333, 23.556], [9.886, 7.82, 15.28], [6.644, 4.627, 23.926], [4.202, 5.788, 14.503], [6.585, 5.009, 18.665], [10.007, 5.128, 18.356], [3.14, 1.212, 20.383], [8.392, 7.117, 22.164], [10.145, 0.749, 22.448], [6.643, 2.186, 23.977], [1.394, 8.584, 23.553], [6.643, 0.751, 22.45], [3.146, 7.434, 23.984], [10.143, 9.878, 23.923], [8.395, 1.868, 22.162], [3.127, 5.228, 16.109], [7.28, 10.11, 14.264], [1.396, 3.333, 23.554], [1.394, 4.589, 21.973], [1.02, 9.331, 18.986], [10.161, 10.198, 16.578], [1.198, 6.553, 15.752], [10.184, 5.243, 16.384], [3.986, 7.779, 14.922], [2.974, 10.477, 18.596], [4.626, 7.038, 10.098], [9.943, 10.275, 14.066], [10.085, 3.725, 19.979], [1.606, 8.844, 15.383], [5.566, 1.125, 15.583], [3.551, 7.631, 11.792], [3.138, 9.896, 12.269], [7.126, 5.03, 12.037], [9.753, 9.201, 11.495], [8.366, 4.48, 14.616], [7.212, 7.946, 15.553], [1.404, 8.625, 12.622]]}, "structure_after_r2SCAN": {"cell_angstrom": [10.5, 10.5, 29.0], "elements": "O O Si O O O O O O Si Si O Si Si Si O O O Si O O O Si O O O Si Si O O Si O O O Si O Si O O Si O O O O O Si O Si O Si Si O O Si Si Si O O O O O Si O O O O Si Si O O O O Hf Hf O Hf O O Hf O Hf O O Hf Hf O Hf O Hf O O O O O O Hf O O O O O Hf O Hf O O Hf Hf O O Hf O O O O O O O O O Hf O O O O Hf O O Hf Hf Hf O O Hf O Hf Hf O O O O O Hf O O O Yb O O Yb Yb O O O Ba O Yb O Ba Ba Ba O", "tags": "100001000111110101000100000111101001000111011101100111001001000100101010111212121111222121222211111122111121212122212122121122121111222222221122111111111111111111", "positions_angstrom": [[5.381, 4.362, 10.033], [2.27, 1.735, 8.206], [4.449, 5.534, 6.008], [8.019, 7.15, 5.016], [8.524, 3.012, 6.24], [1.157, 6.761, 10.835], [5.318, 6.712, 5.268], [0.569, 9.319, 8.456], [6.514, 10.289, 7.506], [3.014, 0.829, 9.348], [8.706, 0.79, 13.847], [5.694, 9.1, 9.484], [10.639, 9.539, 15.058], [5.642, 0.128, 10.297], [6.81, 8.898, 8.324], [6.338, 2.61, 11.862], [5.598, 1.404, 5.643], [8.347, 9.007, 8.958], [6.651, 0.181, 5.908], [6.735, 7.722, 7.214], [9.37, 0.597, 7.66], [4.909, 6.748, 18.02], [8.494, 4.187, 7.353], [1.124, 5.967, 8.131], [9.398, 8.479, 6.707], [2.342, 7.92, 6.985], [1.857, 1.486, 6.618], [9.66, 4.1, 9.91], [3.588, 10.509, 14.156], [8.669, 1.104, 12.209], [7.705, 1.923, 11.235], [7.057, 4.287, 8.053], [6.694, 6.841, 10.21], [2.818, 5.676, 5.914], [5.484, 4.293, 8.398], [4.667, 4.694, 12.677], [4.62, 2.615, 6.141], [8.17, 0.663, 5.471], [8.886, 5.684, 6.937], [2.048, 7.259, 12.145], [2.272, 0.707, 10.74], [8.494, 7.096, 12.282], [1.88, 10.378, 6.386], [2.154, 6.289, 13.439], [0.748, 4.284, 10.193], [1.57, 5.623, 9.705], [4.791, 5.529, 7.604], [5.776, 4.15, 11.656], [5.179, 10.223, 11.738], [1.972, 9.331, 7.62], [1.638, 6.504, 6.665], [8.75, 3.016, 10.677], [8.372, 2.154, 14.6], [7.843, 6.204, 11.148], [9.27, 1.555, 6.336], [6.573, 7.714, 5.594], [3.833, 9.818, 16.653], [0.367, 1.914, 6.059], [4.869, 4.063, 5.409], [7.119, 0.827, 10.166], [4.868, 2.918, 7.742], [9.285, 6.987, 6.054], [3.149, 9.836, 8.612], [8.966, 5.541, 10.13], [9.59, 3.572, 8.381], [6.321, 9.27, 5.121], [3.363, 9.322, 15.237], [9.541, 9.507, 7.963], [4.599, 1.128, 9.561], [3.066, 2.214, 5.821], [3.149, 5.606, 9.707], [0.346, 6.641, 5.663], [4.875, 2.768, 19.492], [8.353, 2.935, 19.584], [1.32, 1.777, 18.0], [3.116, 1.161, 22.069], [6.58, 3.969, 19.739], [8.366, 10.253, 21.59], [4.825, 7.871, 19.644], [6.615, 7.848, 23.604], [10.143, 0.554, 18.15], [6.67, 10.111, 16.611], [10.1, 1.57, 20.001], [6.861, 10.749, 18.372], [10.116, 6.409, 22.08], [3.112, 5.035, 23.554], [8.369, 3.744, 23.177], [4.944, 4.172, 17.825], [4.867, 8.996, 23.174], [6.395, 9.069, 19.414], [1.367, 7.525, 21.788], [4.865, 2.28, 21.784], [4.866, 7.527, 21.786], [3.114, 10.285, 23.537], [8.153, 6.87, 17.958], [8.218, 7.999, 19.575], [1.328, 4.539, 18.11], [1.629, 7.044, 17.721], [8.732, 9.671, 18.733], [10.128, 7.016, 19.788], [10.114, 7.847, 23.603], [3.116, 6.408, 22.08], [3.308, 9.08, 19.487], [1.368, 3.042, 19.562], [3.092, 6.59, 19.929], [8.353, 1.666, 18.025], [6.615, 6.411, 22.078], [1.538, 7.99, 19.463], [10.12, 2.594, 23.597], [5.014, 1.352, 18.09], [8.366, 8.999, 23.175], [8.266, 4.337, 17.866], [8.371, 5.003, 21.598], [1.37, 2.279, 21.778], [1.362, 10.25, 21.59], [6.675, 1.527, 20.041], [6.618, 10.291, 23.546], [3.201, 3.958, 19.56], [4.872, 10.252, 21.591], [10.121, 5.037, 23.555], [3.204, 5.373, 18.064], [3.116, 2.591, 23.604], [6.613, 6.613, 20.001], [6.023, 5.696, 15.166], [4.862, 5.001, 21.598], [4.866, 3.744, 23.179], [10.002, 8.071, 14.884], [6.617, 5.038, 23.548], [4.267, 5.926, 14.421], [6.536, 5.362, 18.304], [9.974, 5.466, 18.109], [3.123, 1.561, 20.015], [8.365, 7.528, 21.786], [10.118, 1.16, 22.071], [6.616, 2.597, 23.6], [1.366, 8.994, 23.175], [6.616, 1.162, 22.072], [3.119, 7.845, 23.606], [10.116, 10.289, 23.546], [8.368, 2.279, 21.784], [3.097, 5.461, 15.933], [7.614, 10.146, 14.007], [1.369, 3.743, 23.176], [1.366, 4.999, 21.595], [0.995, 9.673, 18.66], [10.125, 10.377, 16.312], [1.229, 6.773, 15.525], [10.182, 5.544, 16.146], [4.061, 7.928, 14.708], [2.955, 10.803, 18.288], [4.648, 7.003, 10.028], [10.252, 10.595, 13.839], [10.033, 4.062, 19.664], [1.721, 9.056, 15.284], [5.708, 1.271, 15.158], [3.563, 7.732, 11.625], [3.153, 9.963, 12.207], [7.15, 4.956, 11.963], [9.628, 9.129, 11.606], [8.385, 4.616, 14.591], [7.38, 8.102, 15.411], [1.434, 8.701, 12.52]]}, "run_times": ["melt and quench of 2 cells with the learned potential PET-MAD, 64 runs (162 atoms): 2,030 to 5,521 s each on 4 vCPUs (AMD EPYC, Intel Xeon).", "r²SCAN relaxation in VASP, 128 runs (162 atoms): 865 to 6,816 s each on 16 vCPUs (AMD EPYC, Intel Xeon).", "HSE06 single point in VASP, 4 runs (162 atoms): 1,138 to 2,024 s each on 16 vCPUs (AMD EPYC, Intel Xeon)."]}